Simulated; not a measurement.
{"formula": "Ti2GeC", "space_group": "P6_3/mmc", "property": "sound speeds, the Debye temperature, and rough estimates of the thermal conductivity", "method": {"name": "Christoffel's equation for sound, starting from the crystal as relaxed in BLYP", "program": "dft", "run_in": "BLYP", "by_quantity": ["Debye temperature, longitudinal speed of sound, transverse speed of sound: BLYP, from the elastic constants"], "in_general": "The elastic constants, from strained cells in the ground state's own method, give the speeds and the Debye temperature. Cahill's model gives the conductivity of a glass, and Slack's formula a rough one for the crystal, with no scattering calculated and the anharmonicity guessed from Poisson's ratio. In our test on 51 measured crystals, with r²SCAN's elastic constants, Slack's was typically off by a factor of 2.6, either way. The ground state's own program gives the stresses. Our own scripts fit the elastic constants to them, and apply the published formulas."}, "values": {"longitudinal_sound_speed_of_a_polycrystal_in_km/s": 6.97, "shear_sound_speed_of_a_polycrystal_in_km/s": 4.14, "Debye_mean_of_the_sound_speeds_in_km/s": 4.58, "highest_sound_speed_in_any_direction_in_km/s": 6.99, "lowest_sound_speed_in_any_direction_in_km/s": 4.1, "acoustic_impedance_of_a_polycrystal_in_MRayl": 37.3, "Debye_temperature_from_the_elastic_constants_in_K": 566, "least_lattice_thermal_conductivity_at_300_K_by_Cahill's_model_in_W/(m_K)": 1.19, "lattice_thermal_conductivity_at_300_K_by_Slack's_formula_in_W/(m_K)": null}, "structure": {"cell": {"a": 3.143, "c": 13.095}, "sites": [["Ti", "4f", "1/3", "2/3", 0.5881], ["Ge", "2c", "1/3", "2/3", 0.25], ["C", "2a", 0, 0, 0]], "relaxed_in": "BLYP", "starting_structure": "a calculated one from the Materials Project"}, "notes_on_the_results": {"notes": ["Sound, from the elastic constants by the DFT code's BLYP: in a polycrystal 6.97 km/s lengthwise and 4.14 in shear, from a bulk modulus of 138 GPa, a shear modulus of 91.5 GPa and a density of 5.35 g/cm³. Its acoustic impedance is 37.3 MRayl.", "The three waves' speeds in km/s are 6.94, 4.17 and 4.13 along a; 6.95, 4.17 and 4.17 along c. Over all directions they range from 4.10 to 6.99.", "Debye temperature: 566 K, from a mean speed of 4.58 km/s, which is over the single crystal's directions and weights the slowest waves most.", "Cahill's model gives 1.19 W/(m K) at 300 K for the conductivity that its lattice would have as a glass, which is roughly the least that it could have.", "In BLYP it is a metal, whose electrons carry and scatter heat, so Slack's estimate is left out."]}, "run_times": {"this_calculation": ["BLYP relaxation in a fixed cell for the elastic constants, 4 runs (8 atoms, 2,646 k-points): from 9 s (3 steps) to 68 s (5 steps) on 16 vCPUs (AMD EPYC), summing to 2.6 min."]}}